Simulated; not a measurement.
{"formula": "Tl2PbGeCl6", "space_group": "C2/m", "property": "orbital make-up of the electronic states", "method": {"name": "r²SCAN+rVV10, with Löwdin's projections of the states", "program": "our DFT code", "known_error": "In our tests on 61 crystals, our DFT code and VASP agreed within 0.05 eV on a centre and 1 point on a share nine times in ten, but another choice of orbitals often changes a share by 10 to 60% of itself, and typically moves a centre by 0.1 eV, or by 0.3 for an early metal's d and 0.7 for a metal's p."}, "notes": ["Our DFT code projects the states on free atoms' orbitals, made orthogonal by Löwdin's method, and our own script averages over energy, so counts and shares are approximate.", "A shell's centre is the mean energy of the middle 80% of its filled states, over all its element's atoms, and its marks are the means around their 10% and 90% points. Its count includes its share of the bonds, so a formally empty shell has one too.", "Energies are from the valence-band top, and states are counted down to −17 eV. A shell may have gaps between its marks, so its centre is a mean and needn't be a level. Weight in a distant band can pull a mark far out, and the centre too.", "The shares of the highest filled and the lowest empty state are means over any states that are degenerate with them. Those within 0.3 eV can differ, since a flatter band nearby can outweigh that state.", "The rest of the states lies in shells that aren't named, such as most elements' outer s, or in no orbital, as between the atoms.", "These states are calculated without spin–orbit coupling, which would split Pb 6p and Tl 6p.", "The remaining notes are on the crystal's structure and ground state.", "Without spin–orbit coupling, the gap in r²SCAN+rVV10 of a halide of Tl or Pb is typically about 10% too narrow.", "With spin–orbit coupling a gap in r²SCAN+rVV10 is usually too narrow, so it needn't be nearer the real one than the gap without."], "values": {"filled_shells": {"Tl 6s": {"electrons_per_atom": 2.0, "centre_eV": -4.55, "lower_mark_eV": -5.6, "upper_mark_eV": -2.0}, "Tl 6p": {"electrons_per_atom": 0.7, "centre_eV": null, "lower_mark_eV": null, "upper_mark_eV": -2.8}, "Pb 6s": {"electrons_per_atom": 1.9, "centre_eV": -7.22, "lower_mark_eV": -9.6, "upper_mark_eV": -1.8}, "Pb 6p": {"electrons_per_atom": 1.3, "centre_eV": null, "lower_mark_eV": null, "upper_mark_eV": -2.4}, "Ge 4s": {"electrons_per_atom": 1.9, "centre_eV": -6.4, "lower_mark_eV": -10.4, "upper_mark_eV": -1.0}, "Ge 4p": {"electrons_per_atom": 1.5, "centre_eV": null, "lower_mark_eV": null, "upper_mark_eV": -3.3}, "Cl 3p": {"electrons_per_atom": 5.4, "centre_eV": -3.27, "lower_mark_eV": -5.2, "upper_mark_eV": -2.0}}, "shares_within_0.3_eV_of_the_valence_band_top_percent": {"Cl 3p": 61, "Ge 4s": 22, "Pb 6s": 12, "Pb 6p": 2, "Ge 4p": 1, "the rest": 2}, "shares_within_0.3_eV_of_the_conduction_band_bottom_percent": {"Pb 6p": 38, "Ge 4p": 33, "Tl 6p": 9, "Cl 3p": 7, "the rest": 13}, "shares_of_the_highest_filled_state_percent": {"Cl 3p": 63, "Ge 4s": 23, "Pb 6s": 13, "the rest": 1}, "shares_of_the_lowest_empty_state_percent": {"Ge 4p": 43, "Pb 6p": 41, "Cl 3p": 2, "Tl 6p": 1, "the rest": 13}}, "structure": {"cell": {"a": 12.688, "b": 7.413, "c": 7.671, "beta": 124.59}, "sites": [["Tl", "4i", 0.2421, 0, 0.7215], ["Pb", "2a", 0, 0, 0], ["Ge", "2d", 0, 0.5, 0.5], ["Cl", "4i", 0.264, 0, 0.1597], ["Cl", "8j", 0.0604, 0.2551, 0.322]], "relaxed_in": "r²SCAN+rVV10", "starting_structure": "a calculated one from the Alexandria database"}, "ground_state": {"method": "r²SCAN+rVV10", "program": "our DFT code", "energy_above_hull_meV_per_atom": 65, "magnetic_order": "none"}, "notes_on_the_results": {"notes": ["Part of Tl 6p lies far down, among the s bands, which pull its lower mark down to −15.8 eV, and can pull its centre too, which comes out at −5.81 eV, so neither is given as a value.", "Part of Pb 6p lies far down, among the s bands, which pull its lower mark down to −15.6 eV, and can pull its centre too, which comes out at −5.99 eV, so neither is given as a value.", "Part of Ge 4p lies far down, among the s bands, which pull its lower mark down to −15.6 eV, and can pull its centre too, which comes out at −6.13 eV, so neither is given as a value."]}, "run_times": {"this_property": ["Our DFT code, r²SCAN+rVV10 single point with density of states (10 atoms, 5×5×5 k-mesh, 11×11×11 k-mesh for the density of states): 48 s on 16 vCPUs (Intel Xeon)."]}}